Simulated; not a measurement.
{"formula": "BaRhBiSb", "space_group": "Cmcm", "property": "plasma frequency and Fermi velocity", "method": {"name": "r²SCAN+rVV10", "program": "The DFT code and BoltzTraP2 26.3.1", "known_error": "In our tests on 28 metals, its plasma frequencies missed the measured ones by 13% in the median and were mostly too high, most of all in the magnets Fe and FeSn, at 1.7 and 2.6 times the measured."}, "notes": ["BoltzTraP2 interpolated the bands from 1120 irreducible k-points. The sums over the Fermi surface are at 300 K, without spin–orbit coupling. The plasma frequency is Drude's, unscreened. All electrons are taken to have one mean free path λ, which isn't calculated. Correlations that make electrons heavier are left out."], "structure": {"cell": {"a": 4.87, "b": 18.944, "c": 4.887}, "sites": [["Ba", "4c", 0, 0.1098, 0.25], ["Rh", "4c", 0, 0.3059, 0.25], ["Bi", "4c", 0, 0.4486, 0.25], ["Sb", "4c", 0, 0.7494, 0.25]], "relaxed_in": "r²SCAN+rVV10", "starting_structure": "a calculated one from the Open Quantum Materials Database"}, "values": {"plasma_frequency_eV": 3.66, "rms_fermi_velocity_1e5_m_per_s": 6.53, "resistivity_times_mean_free_path_1e-16_ohm_m2": 24.7, "lowest_plasma_frequency_eV": 2.7, "highest_plasma_frequency_eV": 4.49, "resistivity_times_mean_free_path_along_best_axis_1e-16_ohm_m2": 17.4, "resistivity_times_mean_free_path_along_worst_axis_1e-16_ohm_m2": 40.5}, "ground_state": {"method": "r²SCAN+rVV10", "program": "dft", "energy_above_hull_meV_per_atom": 5, "magnetic_order": "none"}, "notes_on_the_results": {"notes": ["The plasma frequency is 4.49 eV along a, 3.57 along c and 2.70 along b, with a root mean square of 3.66. On their own k-mesh, these sums have 0.34 states per eV and atom at the Fermi level.", "The resistivity times λ is 17.4 × 10⁻¹⁶ Ω m² along a, 25.5 along c and 40.5 along b, with a harmonic mean of 24.7."]}, "run_times": {"this_property": ["r²SCAN+rVV10 single point with band energies, 7 runs (8 atoms, 216 k-points): from 9 s (bands at 65 k-points) to 30 s (bands at 1,120 k-points) on 16 vCPUs (AMD EPYC), summing to 2.1 min.", "BoltzTraP2, band interpolation and Boltzmann transport, 4 runs (8 atoms): from 4 s (5 bands, 65 irreducible k-points) to 12 s (6 bands, 1,120 irreducible k-points) on 4 vCPUs (AMD EPYC), summing to 28 s.", "Together these used 35 vCPU-minutes."]}}